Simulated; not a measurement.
{"material": "amorphous Hf₂Si₂O₅N₂", "defect": "Br in place of O", "method": "These results are calculated by density functional theory, in the hybrid HSE06 unless a key names another functional. The film is modelled by 6 periodic cells, with no surface, which were chosen from 12 for a low energy, a wide gap and few dangling bonds. First the learned potential PET-MAD-S 1.6 quenched them from the melt at about 70 K/ps, with springs to keep hot anions from pairing. r²SCAN then aged each by keeping whichever of over 100 local disturbances lowered it, and r²SCAN+rVV10 relaxed it to zero stress. Plain r²SCAN then relaxed its atoms once more. Each site is a random O atom of a cell. The film only relaxes about the defect, and isn't melted or annealed with it, so an impurity that was there during growth may be bonded otherwise. Our plane-wave PAW DFT code relaxed each charge at fixed volume and spin, first in r²SCAN (500 eV) from distorted starts and from the neighbouring charges' structures, and then in HSE06 (450 eV) from the best of those, at Γ. Spin–orbit coupling and zero-point motion are left out. Charged cells have Kumagai and Oba's correction, and vertical levels that of Gake et al., both in our own code, with the film's dielectric constants from perturbation theory in r²SCAN, at Γ in one to three of its cells. A carrier that is trapped away from the defect gets a point charge of its own, even in a neutral cell. With a distant carrier the correction is rough, and can be off by more than the error stated below.", "known_error": "In our tests, mostly on vacancies, H and main-group guests in oxides and nitrides, a site's thermodynamic level in HSE06 moved by 0.05 eV in VASP at the same structures (root mean square), by 0.2 in a cell four times as large, and by 0.2 with 60% more starts, which moved a mean of six sites by 0.1. Most hardly moved, and a few by 1 eV or more. Those starts moved HSE06's vertical levels by 0.4 eV, and formation energies in both HSE06 and r²SCAN by 0.2, apart from two sites in Si₃N₄. Where we compared them, HSE06's gaps of such cells lay from about 1.5 eV under measured ones (SiO₂ and AlN) to about 1 over (Nb₂O₅), so whether a level near an edge is in a real film's gap isn't settled.", "check_against_measurements": "We found no measured level of an identified defect in an amorphous nitride. In HSE06, eleven vertical levels in amorphous oxides were 0.9 eV from measured absorption, photoemission and detrapping energies (root mean square), which misses our bar of 0.6, though an absorption also has the attraction that these leave out. The error in a change was 1.2 eV, against 2.1 for predicting none. HSE06's thermodynamic levels in two silicate glasses failed against redox potentials in melts: under 80% of pairs were in order, and changes were worse than predicting none. A melt compensates each charge and these cells don't, and the errors follow the defect's charge, by about 1 eV for each unit.", "definitions": "A level is the Fermi level at which two relaxed charges are equal in energy, whatever barrier lies between them. A vertical level keeps the atoms of its first charge, and has no attraction between electron and hole. Each method's edges are its own highest filled and lowest empty levels of the same cell with nothing added. They can be tail states, and they and the film's own traps can lie on the miscoordinated atoms that a fast quench leaves. U is the level at which a charge gains an electron less that at which it loses one. It is given only at sites where every carrier is on or beside the defect, so its mean needn't be the difference of the mean levels. A carrier counts as spread if under about half of it lies in a sphere of 15 atoms' volume. So small a cell can't hold a shallow, hydrogen-like state. A state with no unpaired electron is spin-restricted. Each method has its own state of each charge, which is the lowest that it found, except that one with a spread carrier has to be 0.7 eV lower to count, and one with a carrier trapped elsewhere 0.5 eV. Charges that weren't tried can be lower, as the film itself can trap further carriers. A bond is any contact within 0.45 Å of the covalent radii's sum that no third atom bridges at over 80°. But two cations, or two anions, that have two N or O neighbours in common count as bonded only if they share a filled orbital near the gap. Formation energies have the Fermi level at the method's own valence edge, and exchange atoms with solid Br₂ and O₂ molecules. They leave out what the glass itself gained, where undoing the defect shows a gain. An atom's spin or share is that in its Voronoi cell. Where a state lists contacts between the film's cations, two that have an N or O neighbour in common appear only if they share a filled orbital near the gap. A real bond can be missing from that list.", "charges_tried": ["+1", "0", "−1"], "site": "3 of 6", "place_angstrom": [7.54, 7.78, 7.85], "bonds_of_the_O_that_was_there_in_r2scan": "Hf at 2.13, Hf at 2.17, Hf at 2.22, Hf at 2.66 Å", "the_host_cells_atoms_by_number_of_bonds_in_r2scan": {"Hf": {"5": 3, "6": 10, "7": 6, "8": 1}, "N": {"3": 8, "4": 12}, "O": {"2": 19, "3": 29, "4": 2}, "Si": {"4": 20}}, "structure_before_relaxing_made_from_the_r2scan_host": {"lattice_angstrom": [[11.173, -0.176, -0.069], [-0.179, 10.905, -0.076], [-0.07, -0.076, 11.481]], "positions_angstrom": {"Hf1": [9.82, 8.28, 0.69], "Hf2": [6.39, 10.63, 3.7], "Hf3": [3.21, 0.43, 2.74], "Hf4": [1.34, 8.07, 3.59], "Hf5": [1.79, 8.19, 10.33], "Hf6": [5.56, 7.29, 6.98], "Hf7": [5.02, 3.92, 2.46], "Hf8": [0.6, 6.17, 7.95], "Hf9": [10.5, 5.46, 2.31], "Hf10": [8.42, 5.91, 7.16], "Hf11": [3.77, 10.14, 5.66], "Hf12": [1.84, 3.45, 2.27], "Hf13": [9.34, 8.34, 8.86], "Hf14": [0.58, 10.73, 4.97], "Hf15": [7.4, 6.37, 3.82], "Hf16": [4.96, 10.08, 8.61], "Hf17": [9.96, 3.58, 8.81], "Hf18": [3.8, 6.68, 1.12], "Hf19": [6.39, 7.44, 10.22], "Hf20": [0.14, 4.32, 5.33], "N21": [3.0, 10.17, 9.88], "N22": [1.26, 10.11, 2.89], "N23": [10.41, 0.23, 6.31], "N24": [4.33, 10.01, 3.67], "N25": [6.77, 5.69, 5.77], "N26": [5.77, 7.52, 0.62], "N27": [3.21, 7.57, 2.92], "N28": [-0.15, 3.75, 3.24], "N29": [8.05, 8.77, 10.76], "N30": [10.16, 4.67, 6.95], "N31": [0.41, 4.94, 9.56], "N32": [5.6, 9.84, 10.6], "N33": [5.9, 3.23, 7.0], "N34": [0.13, 6.4, 4.53], "N35": [2.65, 0.86, 4.87], "N36": [6.21, 8.26, 3.45], "N37": [6.58, 3.26, 1.05], "N38": [10.32, 7.41, 7.2], "N39": [2.17, 6.42, 11.23], "N40": [5.38, 3.5, 9.83], "O41": [4.33, 7.89, 5.35], "O42": [5.39, 3.59, 4.41], "O43": [4.85, 5.0, 0.46], "O44": [5.8, 5.7, 2.91], "O45": [6.05, 0.85, 8.27], "O46": [3.55, 0.02, 7.58], "O47": [10.53, 1.79, 8.65], "O48": [4.35, 5.33, 6.32], "O49": [3.27, 4.53, 8.61], "O50": [7.12, 5.39, 10.91], "O51": [9.33, 2.32, 4.76], "O52": [8.28, 7.71, 2.04], "O53": [7.72, 0.86, 0.13], "O54": [3.26, 2.95, 6.56], "O55": [5.73, 0.74, 5.55], "O56": [3.17, 4.92, 2.18], "O57": [9.19, 3.77, 10.67], "O58": [1.89, 7.54, 8.53], "O59": [3.61, 2.39, 2.49], "O60": [2.57, 3.73, 10.94], "O61": [8.31, -0.14, 4.65], "O62": [9.6, 10.22, 8.66], "O63": [3.36, 8.66, 0.29], "O64": [2.17, 3.65, 4.31], "O65": [8.97, 2.17, 2.0], "O66": [6.62, 1.28, 2.65], "O67": [8.96, 6.23, 9.4], "O68": [0.69, 4.64, 0.92], "O69": [8.75, 5.17, 3.04], "O70": [10.76, 0.79, 3.36], "O71": [9.62, 6.13, 0.47], "O72": [10.89, 8.16, 10.39], "O73": [1.35, 1.44, 1.63], "O74": [0.79, 2.49, 5.97], "O75": [1.96, 9.22, 5.37], "O76": [1.73, 5.15, 6.59], "O77": [4.94, 7.91, 8.85], "O78": [6.12, 5.7, 8.39], "O79": [7.99, 1.48, 6.75], "O80": [5.44, 9.36, 6.83], "O81": [8.77, 7.02, 5.28], "O82": [10.33, 10.18, 1.06], "O83": [6.92, 9.84, 1.54], "O84": [10.72, 8.76, 4.64], "O85": [3.07, 1.92, 9.27], "O86": [7.95, 4.03, 8.35], "O87": [1.12, 0.15, 8.35], "O88": [0.06, 7.61, 2.02], "O89": [4.17, 0.23, 1.01], "Si90": [2.61, 0.43, 8.86], "Si91": [5.66, 4.38, 5.75], "Si92": [6.31, 4.06, 8.46], "Si93": [2.3, 2.42, 5.38], "Si94": [6.02, 4.16, 11.29], "Si95": [10.72, 0.36, 7.96], "Si96": [0.38, 0.22, 2.14], "Si97": [9.03, 0.92, 5.64], "Si98": [1.39, 4.95, 10.96], "Si99": [10.34, 7.39, 5.42], "Si100": [8.78, 5.3, 10.76], "Si101": [3.14, 4.48, 7.02], "Si102": [9.96, 2.28, 3.25], "Si103": [7.15, 10.2, -0.09], "Si104": [4.07, 10.05, -0.21], "Si105": [6.72, 8.21, 1.81], "Si106": [4.5, 8.25, 3.76], "Si107": [7.47, 1.9, 1.4], "Si108": [3.61, 3.38, 9.73], "Si109": [6.37, 1.56, 6.84], "Br110": [7.54, 7.78, 7.85]}}, "gap_in_hse06_ev": 4.3, "gap_in_r2scan_ev": 3.34, "levels": [{"charges": "+1/0", "above_valence_edge_in_hse06_ev": 2.84, "below_conduction_edge_in_hse06_ev": 1.46, "above_valence_edge_in_r2scan_ev": 2.19, "notes_on_hse06": ["Here a carrier lies mainly on the film's atoms beyond the defect's first neighbours at charge 0, in a trap that the film has anyway or that the defect made."]}, {"charges": "0/−1", "above_valence_edge_in_hse06_ev": 3.68, "below_conduction_edge_in_hse06_ev": 0.63, "above_valence_edge_in_r2scan_ev": 3.08, "notes_on_hse06": ["Here a carrier lies mainly on the film's atoms beyond the defect's first neighbours at charge 0 and −1, in a trap that the film has anyway or that the defect made."]}], "states_in_hse06": [{"charge": "+1", "unpaired_electrons": 0, "lowest_of_the_charges_tried_at_fermi_levels": "below 2.84 eV", "formation_energy_in_r2scan_ev": 1.5, "correction_included_in_hse06_ev": 0.27, "bonds_of_the_added_Br": "Hf at 2.78, Hf at 2.95, Hf at 3.00, Hf at 3.18 Å", "unpaired_electrons_tried_in_either_method": [0], "starts": {"HSE06": 1, "r²SCAN": 8}, "largest_force_ev_per_angstrom": 0.046, "relaxed_positions_of_atoms_that_moved_over_0.15_angstrom": {"Hf1": [9.66, 8.33, 1.0], "Hf5": [2.56, 7.92, 9.88], "Hf6": [4.53, 7.04, 7.24], "Hf11": [3.6, 10.32, 5.72], "Hf13": [9.88, 8.28, 8.86], "Hf19": [6.43, 7.59, 10.42], "N21": [3.2, 10.17, 9.79], "N25": [6.97, 5.25, 5.64], "N26": [5.84, 7.53, 0.79], "N29": [8.17, 8.81, 10.95], "N32": [5.73, 9.78, 10.66], "N39": [2.37, 6.37, 11.11], "O41": [4.32, 7.51, 5.3], "O42": [5.32, 3.38, 4.39], "O44": [5.67, 5.68, 3.0], "O45": [6.32, 0.78, 8.38], "O46": [3.8, 0.35, 7.62], "O48": [4.29, 5.09, 6.25], "O52": [8.28, 7.79, 2.27], "O54": [3.15, 2.77, 6.57], "O55": [5.8, 0.6, 5.72], "O57": [9.22, 3.96, 10.63], "O58": [2.62, 7.03, 7.95], "O62": [10.04, 10.19, 8.9], "O63": [3.48, 8.61, 0.2], "O67": [8.85, 6.44, 9.34], "O69": [8.71, 5.22, 2.9], "O71": [9.63, 6.34, 0.37], "O72": [11.71, 7.72, 9.4], "O74": [0.69, 2.42, 5.85], "O76": [1.66, 4.96, 6.59], "O77": [4.72, 7.79, 9.27], "O78": [6.07, 5.77, 8.16], "O80": [4.64, 9.06, 7.04], "O85": [3.2, 1.92, 9.52], "O87": [1.33, 0.34, 8.23], "Si90": [2.78, 0.53, 8.87], "Si91": [5.68, 4.17, 5.72], "Si95": [10.88, 0.4, 8.02], "Si100": [8.77, 5.47, 10.69], "Si101": [3.08, 4.29, 7.0], "Si105": [6.72, 8.28, 1.98], "Br110": [7.43, 8.65, 7.6]}}, {"charge": "0", "unpaired_electrons": 1, "carriers": "some trapped elsewhere in the film", "lowest_of_the_charges_tried_at_fermi_levels": "above 2.84 eV and below 3.68 eV", "formation_energy_in_r2scan_ev": 3.69, "bonds_of_the_added_Br": "Hf at 2.82, Hf at 2.94, Hf at 3.00, Hf at 3.12 Å", "atoms_with_most_spin": [{"atom": "Hf1", "spin": 0.37, "from_the_added_atom_angstrom": 5.2, "bonds": "O at 1.99, O at 2.05, O at 2.09, O at 2.16, N at 2.19 Å"}, {"atom": "Hf13", "spin": 0.32, "from_the_added_atom_angstrom": 2.8, "bonds": "O at 1.91, O at 2.05, O at 2.18, N at 2.22, N at 2.57, Br at 2.82 Å"}], "unpaired_electrons_tried_in_either_method": [1], "starts": {"HSE06": 3, "r²SCAN": 13}, "largest_force_ev_per_angstrom": 0.018, "relaxed_positions_of_atoms_that_moved_over_0.15_angstrom": {"Hf1": [9.76, 8.32, 0.85], "Hf5": [2.6, 7.9, 9.82], "Hf6": [4.58, 7.04, 7.21], "Hf11": [3.64, 10.32, 5.7], "Hf13": [9.86, 8.29, 9.1], "Hf19": [6.44, 7.57, 10.39], "N21": [3.19, 10.16, 9.76], "N25": [6.95, 5.32, 5.67], "N29": [8.13, 8.82, 10.91], "N39": [2.38, 6.35, 11.08], "O41": [4.35, 7.5, 5.26], "O42": [5.35, 3.4, 4.4], "O45": [6.32, 0.78, 8.36], "O46": [3.82, 0.35, 7.6], "O48": [4.29, 5.09, 6.25], "O54": [3.15, 2.77, 6.57], "O55": [5.81, 0.6, 5.7], "O58": [2.68, 6.99, 7.9], "O62": [10.07, 10.18, 8.92], "O63": [3.46, 8.61, 0.18], "O67": [8.82, 6.4, 9.39], "O72": [11.82, 7.71, 9.27], "O74": [0.7, 2.38, 5.8], "O76": [1.65, 4.94, 6.59], "O77": [4.74, 7.82, 9.23], "O78": [6.04, 5.76, 8.21], "O80": [4.69, 9.07, 7.0], "O85": [3.18, 1.9, 9.51], "O87": [1.34, 0.33, 8.16], "Si90": [2.78, 0.51, 8.84], "Si91": [5.7, 4.2, 5.72], "Si95": [10.88, 0.38, 8.01], "Si101": [3.07, 4.29, 7.0], "Br110": [7.47, 8.67, 7.66]}}, {"charge": "−1", "unpaired_electrons": 0, "carriers": "some trapped elsewhere in the film", "lowest_of_the_charges_tried_at_fermi_levels": "above 3.68 eV", "formation_energy_in_r2scan_ev": 6.78, "correction_included_in_hse06_ev": 0.07, "bonds_of_the_added_Br": "Hf at 2.81, Hf at 2.96, Hf at 3.00, Hf at 3.04 Å", "shortest_new_or_shortened_unbridged_contacts_between_the_films_cations": ["Hf1–Hf13 at 3.02 Å"], "trapped_pairs": [{"what": "a pair of electrons", "mainly_on": [{"atom": "Hf1", "share": 0.35, "from_the_added_atom_angstrom": 5.1, "bonds": "O at 1.99, O at 2.09, O at 2.17, N at 2.21, O at 2.23, Hf at 3.02 Å"}, {"atom": "Hf13", "share": 0.31, "from_the_added_atom_angstrom": 2.8, "bonds": "O at 1.92, O at 2.08, O at 2.18, N at 2.48, N at 2.48, Br at 2.81, Hf at 3.02 Å"}]}], "unpaired_electrons_tried_in_either_method": [0, 2], "starts": {"HSE06": 1, "r²SCAN": 24}, "largest_force_ev_per_angstrom": 0.034, "relaxed_positions_of_atoms_that_moved_over_0.15_angstrom": {"Hf1": [9.81, 8.35, 0.85], "Hf5": [2.59, 7.91, 9.82], "Hf6": [4.6, 7.08, 7.22], "Hf13": [9.87, 8.32, 9.32], "Hf16": [5.1, 10.13, 8.65], "Hf19": [6.44, 7.59, 10.4], "N21": [3.17, 10.18, 9.76], "N25": [6.93, 5.42, 5.7], "N29": [8.08, 8.82, 10.97], "N39": [2.39, 6.34, 11.05], "O41": [4.16, 7.73, 5.29], "O45": [6.26, 0.85, 8.35], "O46": [3.78, 0.26, 7.57], "O48": [4.28, 5.15, 6.21], "O54": [3.17, 2.8, 6.56], "O55": [5.8, 0.63, 5.68], "O58": [2.71, 7.02, 7.88], "O62": [10.08, 10.2, 8.98], "O67": [8.86, 6.39, 9.4], "O72": [11.86, 7.71, 9.2], "O74": [0.71, 2.37, 5.81], "O76": [1.66, 4.96, 6.58], "O77": [4.73, 7.86, 9.23], "O78": [5.98, 5.79, 8.24], "O80": [4.88, 9.09, 7.01], "O85": [3.22, 1.91, 9.42], "O86": [7.92, 4.18, 8.35], "O87": [1.32, 0.35, 8.16], "Si90": [2.77, 0.51, 8.81], "Si101": [3.09, 4.33, 6.97], "Br110": [7.55, 8.7, 7.79]}}]}